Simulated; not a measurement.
{"guest": "P", "face": "W(110)", "about": "P on the face and between the atoms under it. That bears on whether it gathers at the face of a growing film of W, or is buried in it.", "coverage": "1 P atom in the cell, or 1.8 on each nm²", "method": "Plane-wave PAW DFT in VASP 6.6.1, with its usual datasets at 450 eV. rev-vdW-DF2 made the structures, from the proposals of the learned potential PET-MAD. RPBE, BEEF-vdW and r²SCAN+rVV10 are single points on those, with all lengths scaled to each one's own lattice. The face is an ideal one, in a small cell with no other defect, and energies are electronic unless they say otherwise. The slab is W48, 11.1 Å thick with its lowest 16 atoms held, in a cell of 0.57 nm² by 24.7 Å. Its k-mesh is 3×3 for structures and 5×5 for energies, which are extrapolated from a Gaussian smearing of 0.2 eV, and have a dipole correction. The slab's runs have no spin, and each state was tested for a magnet from one start in rev-vdW-DF2. Against rev-vdW-DF2's, lengths are +0.8% in RPBE, +0.5% in BEEF-vdW, -0.1% in r²SCAN+rVV10. A depth is measured from the surface that a ball of radius 4 Å traces as it rolls over the film's nuclei. An atom is on the face where that is negative, shallow down to 2.15 Å, and deep from there to 4.3 Å.", "search": "PET-MAD relaxed 49 starts of the atom, on the face and under it, and found 5 minima that leave the other atoms on their sites. DFT relaxed the lowest few of each zone, and also started in up to three shallow holes where PET-MAD has no minimum. A zone's state is the lowest that ended there. Any structure in which whole planes of the film had slid was set aside, even if lower, since these values are for the unfaulted film. PET-MAD then tried 19 bands between near minima, and 48 pushes of the atom. A top is the highest saddle that DFT converged on the lowest route that was found between two states, and was followed down on both sides. A route may begin at any site on the face whose depth is less than −0.8 Å, since moves along the face are taken to be easier. A lower state or route may exist, and a hop this near the face needn't have the bulk's barrier.", "known_errors": ["Our check against measurements, mostly quoted ones, had only lone atoms in pure metals, with no halogen and only two on a lattice site. It added the interstitials' zero-point energies. For the deepest H's energy against the enthalpy of solution in the bulk, in 14 cases (H), rev-vdW-DF2 was off by a mean 0.11 eV (24% of their mean size), and by 21% in the changes between them, which met our mark. The first figure is 42% in RPBE, 52% in BEEF-vdW and 23% in r²SCAN+rVV10. For the face's state against the deepest, beside the enthalpy of segregation, in 15 cases (C, S, Si and H), rev-vdW-DF2 was off by a mean 0.29 eV (23% of their mean size), and by 56% in the changes between them, which missed our mark. The first figure is 25% in RPBE, 25% in BEEF-vdW and 30% in r²SCAN+rVV10. Those on a lattice site were off by 0.70 eV (50%) and 0.75 eV (79%), against measurements that we had marked beforehand as weak.", "For the barriers against measured ones, most of which are of diffusion in the bulk and were set beside the inner hop's, in 15 cases (C, H, N and O), rev-vdW-DF2 was off by a mean 0.24 eV (18% of their mean size), and by 34% in the changes between them, which missed our mark. The first figure is 17% in RPBE, 19% in BEEF-vdW and 19% in r²SCAN+rVV10.", "In random samples, the differences between a case's states and tops moved by a mean 0.01 eV (1% of their mean size) and at most 0.10 eV, in 174 cases, with two more k-points each way in rev-vdW-DF2. Lone atoms' formation energies then moved by a mean 0.01 eV (1% of their mean size) and at most 0.14 eV, in 171 cases. The Bader charges' grid wasn't tested.", "Our DFT code, a second code with its own datasets, differed on the energies between states and tops by a mean 0.02 eV (1% of their mean size) and at most 0.14 eV, in 122 cases, and in r²SCAN+rVV10 by a mean 0.02 eV (1% of their mean size) and at most 0.15 eV, in 122 cases. It didn't repeat the formation energies.", "On lattice sites, a larger slab moved those differences in rev-vdW-DF2 by a mean 0.11 eV (13% of their mean size) and at most 0.53 eV, in 18 cases, and the formation energies by a mean 0.09 eV (5% of their mean size) and at most 0.59 eV, in 20 cases.", "Between the atoms, a larger slab moved those differences in rev-vdW-DF2 by a mean 0.08 eV (4% of their mean size) and at most 0.37 eV, in 9 cases, and the formation energies by a mean 0.05 eV (4% of their mean size) and at most 0.20 eV, in 9 cases.", "With three times the starts, on the same potential, 1 of 119 states and 1 of 15 tops were new or over 0.05 eV lower."], "states": {"on the face": {"formation_energy_eV": {"from": "PH3 less 3/2 H2, in the gas", "rev-vdW-DF2": -2.65, "RPBE": -2.25, "BEEF-vdW": -2.57, "r²SCAN+rVV10": -2.73, "range": "0.48 eV, 19% of their mean size", "signs": "agree"}, "in_rev-vdW-DF2": {"depth_Å": -2.09, "height_over_the_clean_face's_outermost_atoms_Å": 1.73, "nearest_neighbours_Å": {"W": [2.4, 2.4, 2.77, 2.78]}, "bader_charge_e": -0.71, "largest_move_of_a_film_atom_Å": 0.09, "strain_energy_of_the_film_without_its_guests_on_the_structures_mesh_eV": 0.15, "wavenumbers_cm-1": "115 277 341", "it_and_its_neighbours_Å": "P 0.00 0.00 1.73; W 1.36 -0.97 0.01; W -1.36 0.96 0.01; W 1.28 1.81 0.07; W -1.28 -1.81 0.07"}}, "shallow": "No minimum was found that leaves the other atoms on their sites. DFT's starts there ended 4 with one of the film's atoms moved by over 1.5 Å. The lowest structure at that depth, with one of the film's atoms moved by over 1.5 Å, lies +3.34 eV from the state on the face, in rev-vdW-DF2 on the structures' mesh.", "deep": {"formation_energy_eV": {"from": "PH3 less 3/2 H2, in the gas", "rev-vdW-DF2": 5.76, "RPBE": 5.98, "BEEF-vdW": 5.8, "r²SCAN+rVV10": 6.09, "range": "0.33 eV, 6% of their mean size", "signs": "agree"}, "energy_over_that_on_the_face_eV": {"rev-vdW-DF2": 8.4, "RPBE": 8.23, "BEEF-vdW": 8.36, "r²SCAN+rVV10": 8.82, "range": "0.59 eV, 7% of their mean size", "signs": "agree"}, "in_rev-vdW-DF2": {"depth_Å": 4.14, "height_over_the_clean_face's_outermost_atoms_Å": -4.31, "nearest_neighbours_Å": {"W": [2.12, 2.12, 2.31, 2.31, 2.35, 2.36]}, "bader_charge_e": -0.94, "largest_move_of_a_film_atom_Å": 0.54, "strain_energy_of_the_film_without_its_guests_on_the_structures_mesh_eV": 4.77, "wavenumbers_cm-1": "365 431 699", "it_and_its_neighbours_Å": "P 0.00 0.00 -4.31; W 1.73 -1.22 -4.36; W -1.73 1.22 -4.36; W -1.33 -1.89 -4.34; W 1.33 1.89 -4.34; W 0.00 0.00 -1.96; W 0.00 0.00 -6.67"}}}, "barriers": {"rates": "By transition-state theory for one atom, at kT/h over the highest in free energy of the top and the two states, with no tunnelling or count of equivalent paths. Only that atom vibrates, harmonically and as in rev-vdW-DF2, with modes under 50 cm⁻¹ raised to that. At a top it has the two modes across its own motion.", "°C": [200, 300, 400], "from the face to the deep state": {"route": "PET-MAD's route has 4 saddles, of which DFT tried the highest 2.", "inward": {"barrier_eV": {"rev-vdW-DF2": 8.49, "RPBE": 8.33, "BEEF-vdW": 8.47, "r²SCAN+rVV10": 8.98, "range": "0.65 eV, 8% of their mean size"}, "rev-vdW-DF2_zero_point_change_to_the_top_eV": 0.02, "rev-vdW-DF2_prefactor_at_300_°C_per_s": "1.6e+12", "log10_rate_constant_per_s": {"rev-vdW-DF2": [-78.4, -62.6, -51.5], "RPBE": [-76.8, -61.3, -50.4], "BEEF-vdW": [-78.2, -62.4, -51.4], "r²SCAN+rVV10": [-83.7, -66.9, -55.2], "range": [6.9, 5.6, 4.8]}}, "outward": {"no_single_barrier_or_rate": "On PET-MAD the route passes a minimum 2.7 eV under this state, at a depth of 2.0 Å, from which it has to climb 1.5 eV. If it is that deep, it would hold the atom, and the top's height wouldn't give the time that this way takes.", "top_over_this_state_eV": {"rev-vdW-DF2": 0.09, "RPBE": 0.11, "BEEF-vdW": 0.11, "r²SCAN+rVV10": 0.16, "range": "0.07 eV, 60% of their mean size"}}, "top_in_rev-vdW-DF2": {"depth_Å": 3.89, "height_over_the_clean_face's_outermost_atoms_Å": -4.04, "nearest_neighbours_Å": {"W": [2.13, 2.13, 2.28, 2.29, 2.39, 2.57]}, "bader_charge_e": -0.88, "largest_move_of_a_film_atom_Å": 0.5, "strain_energy_of_the_film_without_its_guests_on_the_structures_mesh_eV": 4.93, "wavenumbers_cm-1": "417 659", "it_and_its_neighbours_Å": "P 0.00 0.00 -4.04; W -1.80 1.06 -4.45; W 1.60 -1.35 -4.45; W -0.14 -0.21 -1.77; W 1.31 1.84 -4.41; W -1.37 -1.94 -4.31; W -0.06 -0.09 -6.60"}, "minima_on_its_two_sides_in_rev-vdW-DF2": {"outer": {"is": "with one of the film's atoms moved by over 1.5 Å", "depth_Å": 1.98, "eV_against_the_top_on_the_structures_mesh": -3.55}, "inner": {"is": "deep", "depth_Å": 4.14, "eV_against_the_top_on_the_structures_mesh": -0.11}}}}, "run_times": ["rev-vdW-DF2 single points on a crystal at several volumes in VASP (1 atoms): 403 s on 16 vCPUs (AMD EPYC).", "RPBE single points on a crystal at several volumes in VASP (1 atoms): 21 s on 16 vCPUs (AMD EPYC).", "BEEF-vdW single points on a crystal at several volumes in VASP (1 atoms): 228 s on 16 vCPUs (Intel Xeon).", "r²SCAN+rVV10 single points on a crystal at several volumes in VASP (1 atoms): 94 s on 16 vCPUs (AMD EPYC).", "a search with the learned potential PET-MAD, 5 runs (48 to 49 atoms): 18 to 742 s each on 16 vCPUs (AMD EPYC, Intel Xeon).", "rev-vdW-DF2 relaxation of a slab in VASP, with the learned potential PET-MAD choosing the steps, 10 runs (48 to 49 atoms): 717 to 4,959 s each on 16 vCPUs (AMD EPYC, Intel Xeon).", "rev-vdW-DF2 single point on a slab in VASP, with Bader's charges by critic2, 4 runs (48 to 49 atoms): 610 to 1,037 s each on 16 vCPUs (AMD EPYC).", "RPBE, BEEF-vdW and r²SCAN+rVV10 single points on a slab in VASP, 4 runs (48 to 49 atoms): 2,260 to 9,052 s each on 16 vCPUs (AMD EPYC, Intel Xeon).", "rev-vdW-DF2 test for spin in VASP (48 atoms): 1,117 s on 16 vCPUs (AMD EPYC).", "rev-vdW-DF2 test for spin, force constants of a guest, and single point without it in VASP, 3 runs (49 atoms): 2,612 to 4,454 s each on 16 vCPUs (AMD EPYC, Intel Xeon).", "rev-vdW-DF2 search for a saddle in VASP, with the learned potential PET-MAD choosing the steps, 2 runs (49 atoms): 1,700 to 2,162 s each on 16 vCPUs (AMD EPYC, Intel Xeon).", "rev-vdW-DF2 band between two minima in VASP, with the learned potential PET-MAD choosing the steps (49 atoms): 3,780 s on 32 vCPUs (AMD EPYC).", "rev-vdW-DF2 relaxations from a saddle's two sides in VASP, with the learned potential PET-MAD choosing the steps (49 atoms): 4,559 s on 16 vCPUs (Intel Xeon).", "rev-vdW-DF2 relaxation of a molecule, and its single points in four functionals, in VASP, 2 runs (2 to 4 atoms): 132 to 197 s each on 16 vCPUs (AMD EPYC)."]}